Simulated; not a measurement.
{"formula": "Gd4Ru6O19", "space_group": "I23", "property": "band gap", "method": {"name": "HSE06, without phonons or spin–orbit coupling", "program": "dft", "known_error": "In our one test on a magnet of a 4d or 5d metal HSE06's gap was about 2 eV wider than the measured one, and in 44 magnetic insulators of 3d metals it missed by 0.7 eV on average."}, "notes": ["The least direct gap is taken within one spin.", "HSE06's band edges were sought on its k-mesh, at points where the ground state's bands lie at or near their edges, and where its own levels pointed to a narrower gap. So a place that symmetry doesn't fix is usually taken from those bands, and is only rough.", "HSE06 with spin–orbit coupling isn't set up here for magnets.", "Coordinates of k are in the reciprocal axes of the conventional cell.", "The remaining notes are on the crystal's structure and ground state.", "Without a U, r²SCAN can turn an insulating oxide or halide with moments into a metal.", "r²SCAN can give a metal moments that are too large, or that the real one lacks, and can choose the wrong order."], "caution": "Some of these results are doubtful; see the notes after them.", "structure": {"cell": {"a": 8.782}, "sites": [["Gd", "8c", 0.1578, 0.1578, 0.1578], ["Ru", "12e", 0.3627, 0.5, 0], ["O", "2a", 0, 0, 0], ["O", "12d", 0.3202, 0, 0], ["O", "24f", -0.0398, 0.3367, 0.2823]], "relaxed_in": "r²SCAN", "starting_structure": "a guess, made by putting other elements into another crystal's structure, and relaxing or resizing it with learned potentials"}, "values": {"band_gap_eV": 0.21, "gap_type": "indirect", "valence_top_at": "H", "conduction_bottom_at": "near k = (0.33, 0.11, 0)", "least_direct_gap_eV": 0.48, "least_direct_gap_at": "near k = (0.42, 0.1, 0.02)", "band_gap_with_spin_orbit_eV": null}, "ground_state": {"method": "r²SCAN", "program": "dft", "energy_above_hull_meV_per_atom": 80, "band_gap_eV": 0.0, "magnetic_order": "ferromagnetic", "kind_of_order_is_decided_in_this_method": false}, "notes_on_the_results": {"notes": ["Both edges belong to the minority spin.", "HSE06 can hold up moments and open a false gap in a compound of a 4d or 5d metal that is really a metal, as many ruthenates and molybdates are.", "The remaining notes are on the crystal's structure and ground state.", "The crystal's relaxation moved far from the starting structure.", "The magnetic order is undecided, since the lowest states are too close to rank with confidence.", "The ground state leaves out spin–orbit coupling, which is strong on Ru, and can change or remove the moments, and with them the order and any gap."]}, "run_times": {"this_property": ["HSE06 single point with band energies, 4 runs (29 atoms, 45 k-points, spin-polarised): from 4.8 min to 5.6 min (both of those: bands at 15 k-points) on 32 vCPUs (AMD EPYC), summing to 20 min.", "PBEsol+U single point, 6 runs (29 atoms, 2×2×2 k-mesh, spin-polarised): 21 to 67 s each on 4 vCPUs (AMD EPYC), summing to 3.2 min.", "PBEsol+U search for the lowest filling of the orbitals (29 atoms, 2×2×2 k-mesh, spin-polarised, light settings): 10 min on 4 vCPUs (AMD EPYC).", "HSE06 single point with band energies (29 atoms, 45 k-points, bands at 15 k-points, spin-polarised): 22 min on 32 vCPUs (AMD EPYC).", "Together these used 24 vCPU-hours."]}}